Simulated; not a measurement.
{"step": "N2H4* → 2 NH2*", "covered_by": "(EtCp)*, 3 in the cell, or 1.9 a nm²", "abbreviations": {"EtCp": "ethylcyclopentadienyl, C7H9"}, "face": "Rh(111)", "about": "Part of a network of reactions for the thermal atomic layer deposition of Rh on itself. The slab was cut from the crystal at rev-vdW-DF2's lattice (a = 3.811 Å), and is 6.6 Å thick, with its lowest 50% of atoms held. In rev-vdW-DF2's tests of this slab with Cl, CO and an adatom, a finer k-mesh than the energies' moved an energy of adsorption by up to 0.01 eV (0.6%), a wider cell (where the site was the same) by 0.04 eV (2.1%), and more held layers by 0.06 eV (3.0%), where the percentages are of those energies' mean size. The clean slab has no moment in rev-vdW-DF2, but r²SCAN+rVV10 has a magnetic state that is 3 meV an atom lower, which isn't used.", "method": "Plane-wave PAW DFT in our DFT code. rev-vdW-DF2 made the structures and vibrations, from starts that learned potentials proposed, and r²SCAN+rVV10, optB88-vdW and RPBE are single points on those structures. optB88-vdW is close kin to rev-vdW-DF2, so their agreement shows little. RPBE has no dispersion, so it binds large fragments too weakly, to the slab and to each other. A star marks what is adsorbed. Energies are electronic, with no zero-point energy unless they say so. PET-MAD ran with D3 dispersion. The slab is Rh100, with its lowest 50 atoms held, in a cell of 1.57 nm² by 25 Å, with a dipole correction. Its k-mesh is 2×2 shifted for structures and 3×3 for energies, which are extrapolated from a Gaussian smearing of 0.2 eV. Each energy had a search for lower electronic states. rev-vdW-DF2's also tested for a magnet, and the other methods have spin only where it found one. In a bond or a structure the slab's atoms are marked (s) and the layer's (l), and z is from the slab's highest atom under the layer alone. Atoms count as bonded within 1.22 times the sum of their covalent radii plus 0.1 Å, and hollows of different stacking aren't told apart. Wavenumbers are with the slab held still, so by the reduced mass the stretch of a bond to one of its atoms is too low, by up to about half where that atom is much the lighter. The layer is held still too, so the stretch of a heavy atom's bond to one of its light atoms can be several times too low. The layer's copies are spectators, and whatever the equation names is added to them. Every structure has that same count, which stay whole on the slab but are arranged anew, and its energy is taken against the layer alone, as its own search arranged it, which needn't be the lowest way. What is added can squeeze the spectators into the rest of a small cell, which can cost more than on a wide face at this coverage. Only a metal atom that is added, bare or in a complex, may bond to spectators, and not if one of its ligands is their like. Any other bond to one counts as another species, and so as another step. Whether such a layer would form, or last at a process's temperature, isn't tested here. Each reactant and product is at its lowest found, in a cell of its own with the whole layer.", "the_layer_alone_in_rev-vdW-DF2": {"copies_by_their_bonds": {"C to 1 Rh (×5)": 3}}, "search": "The learned potential PET-MAD began 18 scans and 40 guesses with the bonds half made, tried tops in 64 further arrangements of the spectators, and refined the lowest. DFT tried 3 of its lowest paths, and a lower one may exist. Moves between sites, of the spectators too, are taken to be faster than the step.", "known_errors": ["Against 15 barriers of small molecules on Ru, Rh, Ir and NiAl, derived from measurements (three are those of functionals that match molecular beams, one of them RPBE), the mean absolute error was 0.41 eV (46% of the mean size) in rev-vdW-DF2, 0.50 (55%) in r²SCAN+rVV10, 0.35 (39%) in optB88-vdW and 0.16 (18%) in RPBE. On average rev-vdW-DF2 put the 7 from the gas 0.56 eV (77%) too low, the 5 splittings on the surface 0.29 eV (31%) too low and the 3 recombinations 0.28 eV (22%) too high. In rev-vdW-DF2, 29 differences between them of over 0.2 eV (0.87 on average) were 58% off, and 86% had the right sign. So rev-vdW-DF2 missed our pass mark (0.2 eV and 25%, with differences under 50% off and 85% right in sign). RPBE met it. Trends between faces are barely tested. No measured case had a halogen, a precursor or a large ligand, or was on Mo or a silicide.", "That check is of clean faces. Among spectators only two values were checked, water's binding among O on Ru and CO's barrier to burning among O on Rh (with 0.44 of a layer, against the measured 0.5), and the mean absolute error was 0.18 eV (20% of the mean size) in rev-vdW-DF2, 0.33 (37%) in r²SCAN+rVV10, 0.18 (21%) in optB88-vdW and 0.27 (30%) in RPBE. These are too few for a pass.", "A lower arrangement may exist. A fragment that is no step's reactant has seldom had such a start.", "Of 161 random states and tops on covered faces, a search twice as long from another seed found one lower by over 0.1 eV for 29 (18%), by 1.12 eV at most, and only a higher one for 25. It found one for 1 of the 2 that had none.", "In 14 random cases with no spin in the narrower cells, VASP's r²SCAN+rVV10 gave the saddles' heights over their two ends within 0.008 eV of this program's on average (1.0% of their mean size), and 0.04 eV at worst."], "outcome": "The top is a saddle that was converged on DFT's forces, with a negative curvature along its mode. DFT relaxations from its two sides gave the structures before and after it. Those could stop at 0.05 eV/Å, so either may be a shelf and no true minimum.", "top_above_the_reactants_eV": {"covered": {"rev-vdW-DF2": 0.42, "r²SCAN+rVV10": 0.44, "optB88-vdW": 0.42, "RPBE": 0.88, "range": "0.46 eV, 85% of their mean size (0.02 eV without RPBE)"}, "clean": {"rev-vdW-DF2": 0.39, "r²SCAN+rVV10": 0.49, "optB88-vdW": 0.33, "RPBE": 0.33}}, "top_above_the_free_molecule_eV": {"covered": {"rev-vdW-DF2": -0.69, "r²SCAN+rVV10": -0.77, "optB88-vdW": -0.73, "RPBE": 0.28, "range": "1.05 eV, 170% of their mean size (0.08 eV without RPBE)", "signs": "differ, but only by RPBE's"}, "clean": {"rev-vdW-DF2": -1.17, "r²SCAN+rVV10": -1.28, "optB88-vdW": -1.19, "RPBE": -0.27}}, "top_above_the_products_eV": {"covered": {"rev-vdW-DF2": 1.67, "r²SCAN+rVV10": 1.9, "optB88-vdW": 1.66, "RPBE": 1.55, "range": "0.35 eV, 21% of their mean size (0.24 eV without RPBE)"}, "clean": {"rev-vdW-DF2": 1.69, "r²SCAN+rVV10": 1.92, "optB88-vdW": 1.66, "RPBE": 1.59}}, "reaction_energy_eV": {"covered": {"rev-vdW-DF2": -1.25, "r²SCAN+rVV10": -1.46, "optB88-vdW": -1.24, "RPBE": -0.67, "range": "0.79 eV, 68% of their mean size (0.22 eV without RPBE)", "signs": "agree"}, "clean": {"rev-vdW-DF2": -1.3, "r²SCAN+rVV10": -1.44, "optB88-vdW": -1.33, "RPBE": -1.26}}, "rise_of_the_top_from_the_clean_face_eV": {"rev-vdW-DF2": 0.48, "r²SCAN+rVV10": 0.51, "optB88-vdW": 0.46, "RPBE": 0.54, "range": "0.08 eV, 16% of their mean size (0.05 eV without RPBE)", "signs": "agree"}, "rates": {"about": "By transition-state theory, at kT/h over the highest in free energy of the top and the two sides, with no tunnelling, diffusion or count of equivalent paths. Where two fragments meet, a constant is per site, and is to be multiplied by both coverages. The adsorbate's atoms vibrate harmonically on a rigid slab, with imaginary modes and those under 50 cm⁻¹ raised to that, which understates the entropy of what is loosely bound. They leave out the layer's own vibrations and the entropy of its arrangements.", "°C": [200, 300, 400], "forward": {"rev-vdW-DF2_zero_point_change_to_the_top_eV": -0.09, "rev-vdW-DF2_prefactor_over_the_top_at_300_°C_per_s": "6.0e+11", "log10_rate_constant_per_s": {"rev-vdW-DF2": [8.3, 8.9, 9.4], "r²SCAN+rVV10": [8.1, 8.8, 9.3], "optB88-vdW": [8.3, 8.9, 9.4], "RPBE": [3.4, 4.9, 5.9], "range": [4.9, 4.0, 3.5], "range_without_RPBE": [0.2, 0.1, 0.1]}}, "backward": {"rev-vdW-DF2_zero_point_change_to_the_top_eV": -0.02, "rev-vdW-DF2_prefactor_over_the_top_at_300_°C_per_s": "1.0e+13", "log10_rate_constant_per_s": {"rev-vdW-DF2": [-4.6, -1.5, 0.7], "r²SCAN+rVV10": [-7.1, -3.6, -1.1], "optB88-vdW": [-4.6, -1.5, 0.7], "RPBE": [-3.3, -0.4, 1.6], "range": [3.8, 3.2, 2.7], "range_without_RPBE": [2.5, 2.1, 1.8]}}, "from_the_gas": {"about": "Of an ideal gas that is trapped at every collision, and then either leaves or takes this step, on 15 sites a nm². It assumes a free way to where the path begins, which may be a ready hole in the layer, so the real chance may be orders of magnitude lower.", "collisions_per_site_and_s_at_10_Pa": [14000.0, 13000.0, 12000.0], "log10_chance_per_collision_if_the_way_in_is_free": {"rev-vdW-DF2": [0.0, 0.0, 0.0], "r²SCAN+rVV10": [0.0, 0.0, 0.0], "optB88-vdW": [0.0, 0.0, 0.0], "RPBE": [-7.1, -6.5, -6.1], "range": [7.1, 6.5, 6.1], "range_without_RPBE": [0.0, 0.0, 0.0]}}}, "in_rev-vdW-DF2": {"apart": {"N2H4*": "N to 1 Rh", "NH2*": "N to 2 Rh"}, "along_the_path": {"before": {"eV_against_the_top_on_the_structures_mesh": -0.3, "parting_N1–N4_Å": 1.48, "bonded": "N to 1 Rh (×2)"}, "top": {"eV_against_the_top_on_the_structures_mesh": 0.0, "parting_N1–N4_Å": 1.93, "bonded": "N to 1 Rh (×2)"}, "after": {"eV_against_the_top_on_the_structures_mesh": -0.85, "parting_N1–N4_Å": 3.82, "bonded": "N to 2 Rh; N to 1 Rh"}}, "at_the_top": {"bonds_to_the_slab_Å": {"N1–Rh(s)": [1.99], "N4–Rh(s)": [1.99]}, "own_bonds_Å": {"N1–H2": 1.03, "N1–H3": 1.03, "N4–H5": 1.03, "N4–H6": 1.03}, "bader_charge_e": -0.08, "bader_charges_e": {"N1": -0.77, "H2": 0.36, "H3": 0.36, "N4": -0.77, "H5": 0.37, "H6": 0.36}, "work_function_eV": {"the_layer_alone": 3.77, "with_it": 3.42}, "wavenumbers_cm-1": "303i 149 169 231 440 456 546 583 764 785 815 846 1421 1442 3296 3303 3414 3422", "to_the_nearest_spectators_Å": ["H3–H(l) 2.02", "H5–H(l) 2.19", "H6–H(l) 2.43"], "structure_Å": "N1 0.00 0.00 1.85; H2 -0.87 0.29 2.31; H3 0.56 -0.59 2.47; N4 0.99 1.65 1.84; H5 0.34 2.28 2.33; H6 1.80 1.44 2.44; Rh(s) -0.08 -0.38 -0.11; Rh(s) 1.25 1.92 -0.11; H(l) 0.95 -2.56 2.43; H(l) 0.37 3.90 3.81; H(l) 4.19 1.77 2.19"}}, "notes": ["Some of the clean face's values are from a cell of another width."], "doubts": ["The barrier to getting through the layer from the gas has no estimate here, and may be what limits this step."], "run_times": ["a search for a fragment's layers with the learned potential PET-MAD (196 atoms): 5,414 s on 16 vCPUs (AMD EPYC).", "anneals by molecular dynamics, and relaxations with a learned potential, and not DFT (148 atoms): 151 s on one shared H100.", "relaxations with a learned potential, and not DFT (148 atoms): 2 s on one shared H100.", "rev-vdW-DF2 relaxation of a slab in our DFT code, 4 runs (148 atoms): 280 to 813 s each on 16 vCPUs (AMD EPYC).", "rev-vdW-DF2 single point on a slab in our DFT code, with a search for lower electronic states, 4 runs (148 to 154 atoms): 108 to 2,085 s each on 16 vCPUs (AMD EPYC, Intel Xeon).", "a search for a fragment's poses with the learned potential PET-MAD (106 atoms): 312 s on 16 vCPUs (AMD EPYC).", "a search for a step's saddles with the learned potential PET-MAD, 2 runs (106 to 154 atoms): 2,146 to 3,359 s each on 16 vCPUs (AMD EPYC, Intel Xeon).", "a search for a fragment's poses among spectators with the learned potential PET-MAD (154 atoms): 890 s on 16 vCPUs (AMD EPYC).", "rev-vdW-DF2 search for a saddle and its ends in our DFT code, with the learned potential PET-MAD choosing the steps (154 atoms): 1,906 s on 16 vCPUs (AMD EPYC).", "r²SCAN+rVV10 single point on a slab in our DFT code, with a search for lower electronic states, 2 runs (148 to 154 atoms): 419 to 562 s each on 16 vCPUs (AMD EPYC).", "optB88-vdW single point on a slab in our DFT code, with a search for lower electronic states, 2 runs (148 to 154 atoms): 140 to 185 s each on 16 vCPUs (AMD EPYC).", "RPBE single point on a slab in our DFT code, with a search for lower electronic states, 2 runs (148 to 154 atoms): 125 to 149 s each on 16 vCPUs (AMD EPYC).", "rev-vdW-DF2 force constants of an adsorbate by finite differences in our DFT code (154 atoms): 4,378 s on 16 vCPUs (Intel Xeon)."]}